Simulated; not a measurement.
{"material": "amorphous Hf₀.₈Ga₀.₂O₁.₉ on 4H-SiC", "family": "amorphous insulators on GaN and silicon carbide", "design": {"channel": "4H-SiC", "host": "Hf", "guest": "Ga", "share": 0.2, "nitrogen": 0}, "what": "one cell of amorphous Hf₀.₈Ga₀.₂O₁.₉", "formula": "Ga8Hf32O76", "method": "Quenched from the melt with the learned potential PET-MAD, which also gave the vibrations, and relaxed with its cell in r²SCAN (our DFT code). The gap with vibrations is from one snapshot, so its difference from the gap at rest is noisy. A gap is at Γ. It passes over one filled level for every 20 anions, and up to as many empty ones that are spread over fewer than ten atoms. The optical permittivity is from r²SCAN in VASP.", "check_against_measurements": {"summary": "Barriers for holes were compared with 18 photoemission values from three groups, mostly of simple oxides on GaN. A change of insulator within one group's values was 0.63 eV off, against 1.03 eV for predicting no change, but among the metal oxides alone it was hardly better than predicting no change. Barriers for electrons failed the same check (1.6 eV off, no better than no change), and oxynitrides, the interface's own dipole and the other properties are unchecked.", "properties": {"barrier for holes": {"bar": "missed, with an error in a change of 0.63 eV, where 0.5 was allowed and predicting no change gives 1.03", "least_change_taken_as_resolved": "0.65 eV"}}, "failed": {"barrier for electrons": "an error in a change of 1.63 eV, against a bar of 0.50 and 1.60 for predicting no change"}}, "known_limit": "Against 12 measured cases on GaN and SiC, ten of this method's conduction edges were within about 0.8 eV, as often high as low. MgO's was about 3 eV too low, and that of an oxide of Al and Ti 1.5 eV too high. So a change in the barrier for electrons between insulators was no better than predicting none.", "caveats": ["By our own rule, a cell is partly crystallised if its cations' strongest Bragg peak is over half a perfect crystal's. Glassy ones have 0.15 to 0.4 of it, and some lie between.", "The hybrid's gaps of these glasses can miss those of real films by about 2 eV either way. Silica's is 9.9 eV against a measured 8.9 (Afanas'ev and Stesmans, 2000), and MgO's barriers on GaN are 2.3 eV for holes and 0.1 for electrons, against a measured 1.2 and 2.8 (Supardan and colleagues, 2019)."], "quench_ps": 14.4, "partly_crystallised": false, "density_g_cm3": 8.601, "optical_permittivity_zz": 4.145, "gap_ev": {"r2scan": 4.17, "hse06": 5.249, "dielectric_dependent_pbe0": 5.913, "dielectric_dependent_pbe0_with_vibrations": 5.564}, "cations": {"Ga": {"anions_around": 4.5, "median_bond_angstrom": 1.897}, "Hf": {"anions_around": 6.531, "median_bond_angstrom": 2.118}}, "largest_force_left_ev_angstrom": 0.04, "structure_from_learned_potential": {"lattice_angstrom": [[11.312, 0.0, 0.0], [0.0, 11.312, 0.0], [0.0, 0.0, 11.312]], "sites_fractional": [["O", 0.6602, 0.5339, 0.0], ["Hf", 0.0309, 0.6014, 0.3394], ["O", 0.2311, 0.4671, 0.6006], ["Hf", 0.879, 0.2203, 0.9784], ["Hf", 0.1236, 0.6292, 0.6142], ["O", 0.4133, 0.104, 0.4622], ["O", 0.7468, 0.114, 0.7893], ["Hf", 0.5129, 0.6438, 0.4431], ["Ga", 0.2205, 0.6091, 0.8588], ["O", 0.5196, 0.0921, 0.8216], ["O", 0.2196, 0.6992, 0.1694], ["O", 0.0512, 0.4573, 0.2199], ["O", 0.5662, 0.9237, 0.6599], ["O", 0.6934, 0.6414, 0.4335], ["Hf", 0.2515, 0.1779, 0.3911], ["O", 0.9233, 0.6183, 0.0915], ["O", 0.8431, 0.4147, 0.6456], ["Hf", 0.4918, 0.5021, 0.973], ["O", 0.8577, 0.3865, 0.0931], ["O", 0.1372, 0.9616, 0.3359], ["O", 0.0268, 0.3532, 0.9359], ["Hf", 0.4397, 0.078, 0.6511], ["O", 0.3502, 0.4964, 0.8444], ["Hf", 0.8544, 0.6989, 0.801], ["O", 0.3548, 0.8833, 0.2899], ["O", 0.0224, 0.1338, 0.8878], ["Hf", 0.7286, 0.2713, 0.6888], ["Ga", 0.2978, 0.4674, 0.4555], ["O", 0.5093, 0.6824, 0.2734], ["Hf", 0.4127, 0.7853, 0.6639], ["O", 0.7942, 0.6455, 0.6336], ["Ga", 0.972, 0.4891, 0.007], ["Hf", 0.0598, 0.7351, 0.067], ["O", 0.5471, 0.1127, 0.1563], ["O", 0.0046, 0.7552, 0.2531], ["Hf", 0.2325, 0.9776, 0.1684], ["O", 0.8828, 0.3176, 0.4117], ["O", 0.9411, 0.8038, 0.9325], ["O", 0.2643, 0.6923, 0.7097], ["O", 0.8959, 0.5438, 0.8657], ["Hf", 0.3968, 0.7342, 0.149], ["O", 0.0308, 0.2656, 0.6645], ["Hf", 0.7055, 0.0254, 0.1182], ["O", 0.5524, 0.6868, 0.6231], ["Hf", 0.7018, 0.7885, 0.5748], ["O", 0.8247, 0.8357, 0.4372], ["Hf", 0.1603, 0.2348, 0.992], ["Hf", 0.6832, 0.8094, 0.301], ["O", 0.341, 0.8868, 0.0623], ["O", 0.4594, 0.4816, 0.4875], ["O", 0.6727, 0.3703, 0.5128], ["O", 0.0896, 0.2406, 0.351], ["Hf", 0.7591, 0.5437, 0.1503], ["Hf", 0.9467, 0.9122, 0.3325], ["O", 0.0065, 0.7409, 0.6934], ["O", 0.7765, 0.2072, 0.226], ["O", 0.2149, 0.2716, 0.8189], ["O", 0.9093, 0.0802, 0.3776], ["O", 0.1828, 0.153, 0.5496], ["Hf", 0.8053, 0.5033, 0.4943], ["O", 0.3501, 0.7072, 0.4883], ["O", 0.57, 0.2324, 0.3416], ["O", 0.8565, 0.0416, 0.0138], ["O", 0.103, 0.5307, 0.7673], ["O", 0.6948, 0.1987, 0.0148], ["O", 0.3232, 0.1086, 0.2429], ["O", 0.6458, 0.9288, 0.9829], ["O", 0.0179, 0.2068, 0.1119], ["O", 0.0214, 0.0246, 0.6043], ["Hf", 0.4944, 0.0313, 0.3049], ["Hf", 0.2231, 0.4977, 0.1596], ["Hf", 0.6151, 0.2834, 0.168], ["O", 0.6946, 0.7577, 0.8475], ["O", 0.816, 0.9159, 0.2151], ["O", 0.1151, 0.7407, 0.4649], ["O", 0.389, 0.5413, 0.1135], ["O", 0.595, 0.1712, 0.586], ["O", 0.7083, 0.7153, 0.1444], ["Ga", 0.9775, 0.8999, 0.6891], ["Hf", 0.7403, 0.1755, 0.4122], ["Hf", 0.2536, 0.8492, 0.4346], ["Hf", 0.5035, 0.3019, 0.4953], ["O", 0.0783, 0.9178, 0.0865], ["O", 0.8113, 0.8813, 0.7019], ["O", 0.4892, 0.6962, 0.9995], ["O", 0.3952, 0.2695, 0.6439], ["O", 0.1322, 0.5572, 0.0106], ["O", 0.4094, 0.8521, 0.8234], ["O", 0.0919, 0.9463, 0.8111], ["O", 0.2131, 0.54, 0.3419], ["O", 0.5056, 0.329, 0.0224], ["O", 0.2327, 0.072, 0.0064], ["O", 0.8609, 0.5405, 0.318], ["Hf", 0.9736, 0.4015, 0.7626], ["Ga", 0.6386, 0.7588, 0.9992], ["Ga", 0.3025, 0.3779, 0.7277], ["Hf", 0.9516, 0.3084, 0.2447], ["O", 0.5743, 0.8282, 0.4432], ["O", 0.2437, 0.3368, 0.1026], ["O", 0.9945, 0.5463, 0.507], ["O", 0.8244, 0.1682, 0.5688], ["O", 0.3403, 0.3242, 0.3919], ["O", 0.2919, 0.0513, 0.7589], ["O", 0.5963, 0.3407, 0.7895], ["Hf", 0.6638, 0.9678, 0.8064], ["Ga", 0.5729, 0.2274, 0.9004], ["O", 0.1907, 0.7558, 0.9291], ["O", 0.5723, 0.8993, 0.1975], ["Ga", 0.9889, 0.9681, 0.9518], ["Hf", 0.1318, 0.121, 0.7292], ["Hf", 0.9937, 0.1843, 0.5046], ["Hf", 0.2692, 0.9182, 0.8948], ["O", 0.8373, 0.3084, 0.8341], ["O", 0.6422, 0.4426, 0.2318], ["O", 0.3341, 0.9214, 0.5742], ["O", 0.6653, 0.0228, 0.3607]]}, "structure_after_r2scan": {"lattice_angstrom": [[11.314, -0.041, -0.201], [-0.041, 11.25, -0.042], [-0.201, -0.042, 11.357]], "sites_fractional": [["O", 0.6578, 0.5503, 0.9914], ["Hf", 0.029, 0.6032, 0.3394], ["O", 0.2318, 0.467, 0.6031], ["Hf", 0.8768, 0.2186, 0.9761], ["Hf", 0.1241, 0.6305, 0.6149], ["O", 0.4108, 0.103, 0.4615], ["O", 0.7528, 0.1094, 0.7906], ["Hf", 0.5149, 0.6385, 0.4447], ["Ga", 0.2207, 0.6116, 0.8599], ["O", 0.524, 0.089, 0.8217], ["O", 0.2238, 0.7076, 0.172], ["O", 0.0505, 0.4598, 0.2187], ["O", 0.5664, 0.9206, 0.6622], ["O", 0.6943, 0.6332, 0.4358], ["Hf", 0.2423, 0.1656, 0.3923], ["O", 0.9235, 0.6219, 0.0905], ["O", 0.842, 0.4113, 0.6444], ["Hf", 0.4859, 0.5079, 0.9804], ["O", 0.8563, 0.3875, 0.0892], ["O", 0.144, 0.973, 0.3407], ["O", 0.0279, 0.354, 0.9383], ["Hf", 0.4385, 0.0764, 0.6529], ["O", 0.3495, 0.4978, 0.8491], ["Hf", 0.8579, 0.6976, 0.8], ["O", 0.3561, 0.8867, 0.2911], ["O", 0.0197, 0.1327, 0.89], ["Hf", 0.7298, 0.2642, 0.688], ["Ga", 0.2937, 0.461, 0.4587], ["O", 0.5131, 0.6835, 0.2767], ["Hf", 0.4181, 0.7827, 0.6646], ["O", 0.7996, 0.6419, 0.634], ["Ga", 0.9725, 0.4894, 0.0103], ["Hf", 0.0609, 0.7382, 0.0683], ["O", 0.5451, 0.1083, 0.1477], ["O", 0.0092, 0.7599, 0.2549], ["Hf", 0.2334, 0.9784, 0.1666], ["O", 0.8839, 0.3225, 0.4132], ["O", 0.9448, 0.806, 0.9305], ["O", 0.2682, 0.692, 0.7109], ["O", 0.8982, 0.5437, 0.8665], ["Hf", 0.4029, 0.7427, 0.1509], ["O", 0.0291, 0.2639, 0.6695], ["Hf", 0.7028, 0.0208, 0.1141], ["O", 0.5568, 0.6835, 0.6228], ["Hf", 0.7067, 0.7845, 0.5755], ["O", 0.8275, 0.8338, 0.4375], ["Hf", 0.1602, 0.2376, 0.9955], ["Hf", 0.6786, 0.8102, 0.3022], ["O", 0.3442, 0.8934, 0.0628], ["O", 0.458, 0.4758, 0.4848], ["O", 0.6729, 0.3589, 0.5], ["O", 0.0857, 0.2427, 0.3546], ["Hf", 0.7604, 0.5445, 0.1474], ["Hf", 0.9445, 0.9144, 0.3359], ["O", 0.0093, 0.74, 0.695], ["O", 0.7728, 0.2137, 0.227], ["O", 0.2163, 0.2724, 0.8243], ["O", 0.9082, 0.0837, 0.3751], ["O", 0.1801, 0.1531, 0.5531], ["Hf", 0.8074, 0.4957, 0.4914], ["O", 0.3563, 0.7089, 0.4884], ["O", 0.5601, 0.2296, 0.3344], ["O", 0.8546, 0.0397, 0.0148], ["O", 0.103, 0.5314, 0.7671], ["O", 0.6931, 0.1983, 0.0133], ["O", 0.321, 0.1136, 0.2407], ["O", 0.6453, 0.919, 0.9829], ["O", 0.0173, 0.21, 0.1138], ["O", 0.0191, 0.0235, 0.6033], ["Hf", 0.4922, 0.0372, 0.3006], ["Hf", 0.2239, 0.5033, 0.164], ["Hf", 0.6097, 0.2798, 0.1628], ["O", 0.6983, 0.7575, 0.8432], ["O", 0.8124, 0.9167, 0.2178], ["O", 0.1176, 0.7432, 0.4681], ["O", 0.3886, 0.5464, 0.119], ["O", 0.5908, 0.1683, 0.5877], ["O", 0.7079, 0.7152, 0.1477], ["Ga", 0.9797, 0.8992, 0.6896], ["Hf", 0.7376, 0.1809, 0.4086], ["Hf", 0.2576, 0.8487, 0.4338], ["Hf", 0.4976, 0.2945, 0.4929], ["O", 0.0754, 0.9214, 0.0898], ["O", 0.8148, 0.8799, 0.7031], ["O", 0.4854, 0.6998, 0.0003], ["O", 0.3924, 0.2674, 0.645], ["O", 0.1319, 0.5606, 0.0138], ["O", 0.4131, 0.8536, 0.8229], ["O", 0.0952, 0.9481, 0.8117], ["O", 0.2125, 0.5431, 0.3462], ["O", 0.5054, 0.3307, 0.0132], ["O", 0.2299, 0.0732, 0.0065], ["O", 0.8591, 0.5394, 0.3129], ["Hf", 0.9732, 0.4017, 0.7651], ["Ga", 0.6424, 0.7432, 0.993], ["Ga", 0.3022, 0.3752, 0.7295], ["Hf", 0.9502, 0.3096, 0.2449], ["O", 0.5801, 0.8249, 0.4463], ["O", 0.2455, 0.3422, 0.1062], ["O", 0.9948, 0.546, 0.5044], ["O", 0.8229, 0.1659, 0.5646], ["O", 0.3299, 0.3166, 0.3957], ["O", 0.2937, 0.054, 0.7608], ["O", 0.5987, 0.3358, 0.7803], ["Hf", 0.6659, 0.9631, 0.8088], ["Ga", 0.5726, 0.2303, 0.895], ["O", 0.1936, 0.7578, 0.9304], ["O", 0.5647, 0.8967, 0.1974], ["Ga", 0.9894, 0.9715, 0.952], ["Hf", 0.1327, 0.1203, 0.7311], ["Hf", 0.9925, 0.1869, 0.5065], ["Hf", 0.2748, 0.9196, 0.8941], ["O", 0.8372, 0.3095, 0.8338], ["O", 0.6363, 0.4449, 0.2151], ["O", 0.3343, 0.9206, 0.5774], ["O", 0.6628, 0.0241, 0.359]]}, "run_times": ["r²SCAN and HSE06 on the channel's crystal in our DFT code (8 atoms): 8 s on 16 vCPUs (Intel Xeon).", "melt, quench and vibrations of the glass with PET-MAD, 6 runs (116 atoms): 2,748 to 3,529 s each on 4 vCPUs (AMD EPYC).", "r²SCAN relaxation of the glass in our DFT code, 6 runs (116 atoms): 183 to 1,103 s each on 16 vCPUs (AMD EPYC).", "levels of the glass in our DFT code, once with HSE06 and twice with dielectric-dependent PBE0, 6 runs (116 atoms): 951 to 1,694 s each on 16 vCPUs (AMD EPYC).", "melt and quench of the insulator on the channel with PET-MAD, 10 runs (267 atoms): 1,238 to 2,472 s each on 16 vCPUs (AMD EPYC).", "r²SCAN relaxation of the stack in our DFT code, 10 runs (363 atoms): 192 to 507 s each on 16 vCPUs (AMD EPYC)."]}